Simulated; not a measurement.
{"formula": "Cs2Li4BiAs", "space_group": "Pmm2", "property": "effective masses", "method": {"name": "r²SCAN+rVV10 without spin–orbit coupling or phonons, as the bare bands' conductivity masses, averaged over each edge's carriers at 300 K", "program": "The DFT code and BoltzTraP2 26.3.1", "known_error": "Without spin–orbit coupling, masses in compounds of Tl, Pb, Bi, Po or At can be far off, and in our tests on two lead chalcogenides were about four times the measured ones or more."}, "notes": ["A carrier's mass is the harmonic mean over directions.", "The distance to the next band is the least at one k-point, among the states within 0.1 eV of the edge.", "Spin–orbit coupling on its heavy atoms can change the masses markedly.", "The remaining notes are on the crystal's structure and ground state.", "The ground state's two gaps alone don't show whether spin–orbit coupling has inverted the bands.", "Without spin–orbit coupling, the gap in r²SCAN+rVV10 of a compound of Pb, Bi or Po can be far wider than the real one, as it is in PbTe and Bi₂Te₃.", "With spin–orbit coupling a gap in r²SCAN+rVV10 is usually too narrow, unless the bands are inverted, so it needn't be nearer the real one than the gap without."], "caution": "Some of these results are doubtful; see the notes after them.", "structure": {"cell": {"a": 4.672, "b": 7.29, "c": 6.96}, "sites": [["Cs", "1a", 0, 0, 0], ["Cs", "1d", 0.5, 0.5, 0.194], ["Li", "2g", 0, 0.175, 0.5015], ["Li", "2h", 0.5, 0.2971, 0.6595], ["Bi", "1b", 0, 0.5, 0.7318], ["As", "1c", 0.5, 0, 0.4549]], "relaxed_in": "r²SCAN+rVV10", "starting_structure": "a calculated one from the Open Quantum Materials Database"}, "values": {"electron_mass_mₑ": 0.24, "electron_masses_by_direction_mₑ": {"along b": 0.21, "along c": 0.22, "along a": 0.29}, "electron_density_of_states_mass_mₑ": 0.23, "effective_density_of_conduction_states_at_300_K_per_cm3": 2.7e+18, "conduction_bottom_at": "Γ", "distance_to_the_next_conduction_band_eV": 0.56, "hole_mass_mₑ": 0.43, "hole_masses_by_direction_mₑ": {"along a": 0.17, "along b": 0.87, "along c": 14}, "hole_density_of_states_mass_mₑ": 1.0, "effective_density_of_valence_states_at_300_K_per_cm3": 2.7e+19, "valence_top_at": "Γ", "distance_to_the_next_valence_band_eV": 0.45}, "ground_state": {"method": "r²SCAN+rVV10", "program": "dft", "energy_above_hull_meV_per_atom": 39, "magnetic_order": "none"}, "notes_on_the_results": {"notes": ["Spin–orbit coupling may invert these bands, which would make these masses false."]}, "run_times": {"this_property": ["r²SCAN+rVV10 single point with band energies (8 atoms, 90 k-points, bands at 52 k-points): 25 s on 4 vCPUs (Intel Xeon).", "r²SCAN+rVV10 single point with band energies, 5 runs (8 atoms, 90 k-points): from 7 s (bands at 101 k-points) to 26 s (bands at 253 k-points) on 16 vCPUs, summing to 70 s.", "BoltzTraP2, band interpolation and Boltzmann transport (8 atoms, 2 bands, 620 irreducible k-points): 22 s on 4 vCPUs (AMD EPYC).", "Together these used 22 vCPU-minutes."]}}